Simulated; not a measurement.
{"formula": "Zn2NiIrO6", "space_group": "P2_1/c", "property": "altermagnetism and spin splitting", "method": {"name": "r²SCAN+U (U = 2.4 eV on Ni)", "program": "dft", "known_error": "Its classing of a given order agreed with a second analysis for all 137 antiferromagnets in our tests, so it is as sure as the calculated order and structure."}, "notes": ["These values belong to the calculated collinear order, which may well not be the real one, and another order would have others.", "In the calculated order, spins are opposed in half of the Ir–Ni pairs at 3.65 Å and in half at 3.80 Å. The real crystal's pattern can be another.", "The values leave out spin–orbit coupling.", "The remaining notes are on the crystal's structure and ground state.", "The ground state's band edges weren't searched for again with spin–orbit coupling, so its gap with that may be too wide. The ground state's two gaps alone don't show whether spin–orbit coupling has inverted the bands.", "With spin–orbit coupling a gap in r²SCAN+U is usually too narrow, unless the bands are inverted, so it needn't be nearer the real one than the gap without.", "The magnetic orders were compared without spin–orbit coupling, which is strong on Ir, and can change which is lowest.", "r²SCAN+U can choose the wrong magnetic order, or give one to a crystal that really has none."], "caution": "The crystal's structure or ground state is in some doubt; see the notes after the results.", "values": {"is_altermagnet": false, "largest_spin_moment_within_a_sphere_μB": 1.65, "best_other_order_less_best_altermagnet_meV_per_magnetic_atom": -8.7}, "structure": {"cell": {"a": 5.161, "b": 5.151, "c": 9.124, "beta": 123.65}, "sites": [["Zn", "4e", 0.2296, 0.0335, 0.7422], ["Ni", "2a", 0, 0, 0], ["Ir", "2d", 0.5, 0, 0.5], ["O", "4e", 0.1426, 0.0894, 0.2603], ["O", "4e", 0.2351, 0.6685, 0.0574], ["O", "4e", 0.418, 0.1839, 0.076]], "relaxed_in": "r²SCAN+U (U = 2.4 eV on Ni)", "starting_structure": "a calculated one from the Materials Project"}, "ground_state": {"method": "r²SCAN+U", "program": "dft", "energy_above_hull_meV_per_atom": 74, "magnetic_order": "antiferromagnetic"}, "notes_on_the_results": {"notes": ["It isn't an altermagnet, since a translation takes one spin's atoms to the other's, which makes the two spins' bands the same at every k-point. Of the orders that were searched, the best altermagnet lies 8.7 meV per Ni or Ir atom higher.", "The remaining notes are on the crystal's structure and ground state.", "The crystal has moments on Ir, which has no U, and in our tests on such compounds the gap in r²SCAN+U was typically a third of HSE06's."]}}